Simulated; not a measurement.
{"formula": "LiAl(CN2)2", "space_group": "Pbcn", "property": "band gap", "method": {"name": "HSE06, without phonons or spin–orbit coupling, but for the values that name the coupling", "program": "dft"}, "notes": ["HSE06's band edges were sought on its k-mesh, at points where the ground state's bands lie at or near their edges, and where its own levels pointed to a narrower gap. So a place that symmetry doesn't fix is usually taken from those bands, and is only rough.", "Coordinates of k are in the reciprocal axes of the conventional cell."], "structure": {"cell": {"a": 9.17, "b": 6.406, "c": 5.381}, "sites": [["Li", "4c", 0, 0.1177, 0.25], ["Al", "4c", 0, 0.6216, 0.25], ["C", "8d", 0.2464, 0.3697, 0.088], ["N", "8d", 0.1138, 0.3986, 0.0659], ["N", "8d", 0.1238, 0.1549, 0.6081]], "relaxed_in": "r²SCAN", "starting_structure": "a calculated one from the Materials Project"}, "values": {"band_gap_eV": 4.83, "gap_type": "indirect, but nearly direct", "valence_top_at": "near k = (0, 0, 0.17)", "conduction_bottom_at": "near k = (0, 0, 0.33)", "least_direct_gap_eV": 4.85, "least_direct_gap_at": "near k = (0, 0, 0.23)", "band_gap_with_spin_orbit_eV": 4.83}, "ground_state": {"method": "r²SCAN", "program": "dft", "energy_above_hull_meV_per_atom": 0, "band_gap_eV": 4.02, "magnetic_order": "none"}, "notes_on_the_results": {"notes": ["At their nearest, the two edges' k-points lie 0.19 Å⁻¹ apart.", "Spin–orbit coupling doesn't change the gap in r²SCAN on this structure, and so is taken not to change HSE06's."], "on_the_method": {"known_error": "In our tests on crystals other than halides to which it gave 4 to 6 eV, HSE06 missed 14 measured band gaps by 0.4 eV on average, nearly always too narrow, and 28 edges of absorption by as much, either way."}}, "run_times": {"this_property": ["HSE06 single point with band energies (32 atoms, 18 k-points, bands at 6 k-points): 18 s on 16 vCPUs (AMD EPYC).", "r²SCAN+SOC single point with band energies (32 atoms, 36 k-points, with a search for the band edges over many further k-points): 16 s on 16 vCPUs (AMD EPYC).", "Together these used 9.1 vCPU-minutes.", "Of these, the runs added for a study of the band edges with spin–orbit coupling (methods run: r²SCAN+SOC) used 4.3 vCPU-minutes.", "A calculation may also rest on runs that weren't added for it."]}}